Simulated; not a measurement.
{"formula": "SbP5O14", "space_group": "Pnma", "property": "point defect", "of": {"defect": "interstitial Cu"}, "method": {"name": "r²SCAN supercell at one k-point, searched from several starting structures in PBEsol, corrected for its size, and set against HSE06's band edges", "program": "VASP 6.6.1, with our DFT code for the band edges and the permittivity, and pydefect 0.10.1 for the correction"}, "notes": ["Charges from +3 to −1 were calculated, in a supercell of 80 atoms whose images lie 8.7 Å apart. There, at one mean-value k-point, away from Γ, VASP relaxed 14 defect structures with PBEsol, and then, with r²SCAN, the best at each charge that the defect held. A relaxation stops, often at its first step in the second functional, once it is predicted to gain under 4 meV more in the first or 8 meV in the second, and that gain is counted. One that runs out of steps may have up to 50 meV left. The size correction (after Kumagai and Oba) uses a static permittivity of 11 to 21 by axis.", "The band edges are HSE06's, by our DFT code, 6.3 eV apart. Aligned by the mean electrostatic potential, HSE06's valence-band top lies 0.61 eV below r²SCAN's, and its conduction-band bottom 0.30 eV above r²SCAN's, whose gap is 5.41 eV with the supercell's settings. These values leave out spin–orbit coupling, which narrows the ground state's gap by 0.14 eV. Unless it is said below, a deep level stays put while those edges move, so its depth changes by that edge's shift.", "Where Cu has a partly filled d or f shell, its levels are less sure, since r²SCAN misplaces such a shell.", "Each charge's spin was chosen at a k-point that splits degenerate levels, and in PBEsol unless another came close there, so a higher one may be the true one. Only its likeliest places were calculated, so a lower one may have been missed. Only the nearest neighbours are listed, so longer bonds may be left out.", "The remaining notes are on the crystal's structure and ground state.", "The gap in r²SCAN is typically 20 to 30% too narrow, by our tests.", "With spin–orbit coupling a gap in r²SCAN is usually too narrow, so it needn't be nearer the real one than the gap without."], "caution": "Some of these results are doubtful; see the notes after them.", "structure": {"cell": {"a": 8.739, "b": 12.884, "c": 9.117}, "sites": [["Sb", "4c", 0.0207, 0.25, 0.083], ["P", "4c", 0.435, 0.25, 0.0056], ["P", "8d", 0.0029, 0.582, 0.2999], ["P", "8d", 0.248, 0.5652, 0.7721], ["O", "4c", 0.2768, 0.25, 0.9492], ["O", "4c", 0.4707, 0.25, 0.165], ["O", "8d", 0.0059, 0.6305, 0.156], ["O", "8d", 0.0296, 0.1536, 0.5641], ["O", "8d", 0.1248, 0.5026, 0.6755], ["O", "8d", 0.1511, 0.1161, 0.1617], ["O", "8d", 0.1559, 0.526, 0.3491], ["O", "8d", 0.1737, 0.6259, 0.8893]], "relaxed_in": "r²SCAN", "starting_structure": "a guess, made by putting other elements into another crystal's structure, and relaxing or resizing it with learned potentials"}, "values": {"stable_charges": null, "transition_levels": null, "formation_energy_with_fermi_level_at_valence_band_top_eV": null, "formation_energy_with_fermi_level_in_mid_gap_eV": null}, "ground_state": {"method": "r²SCAN", "program": "our DFT code", "energy_above_hull_meV_per_atom": 0, "magnetic_order": "none"}, "notes_on_the_results": {"notes": ["The defect's levels aren't settled, since at a charge of 0 the whole cell rearranged. Started from the same rearrangement, the perfect supercell gains nothing that matters in PBEsol, so the rearrangement is the defect's own, and reaches too far for this cell.", "The study goes on without counting those runs of the defect, so none of the numbers below is settled. That leaves no calculated state at a charge of 0, though one there may be stable. It may lie far lower, so any formation energy below may be far too high, and any charge beyond those that were calculated is a guess. As the Fermi level rises through the gap, the defect's charge goes from +3 to +2, then +1, then −1. (+3/+2) lies 0.44 eV above the valence-band top and 5.88 eV below the conduction-band bottom. (+2/+1) lies 3.09 eV above the valence-band top and 3.23 eV below the conduction-band bottom. (+1/−1) isn't settled: at a charge of 0, a state that holds its electron may be missing. Whatever that state's energy, the charges +1 and −1 cross 4.07 eV above the valence-band top and 2.25 eV below the conduction-band bottom, so the donor level is at least that deep. The charge of −1 may not be stable at all, since the state at a charge of 0 may lie lower.", "At a charge of +1, it has 4 O at 2.00 to 2.36 Å. At a charge of +2, with one unpaired electron and 74% of the atoms' spin on one Cu, it has 4 O at 1.95 to 2.00 Å. At a charge of +3, it has 4 O at 1.85 to 1.92 Å. At a charge of −1, it has 2 O at 1.98 to 2.03 Å and 1 P at 2.09 Å, and one O atom has moved 1.5 Å off its site.", "Formation energy, not settled: 0.86 eV with the Fermi level in mid-gap (−5.84 eV at the valence-band top and −0.49 eV at the conduction-band bottom), under the conditions of growth that favour the defect most, with a chemical potential, counted from the element at 0 K, of −0.04 eV for Cu, in equilibrium with solid Sb₂P₄O₁₃ (structure by analogy), solid Cu₂P from Alexandria and solid CuP₂O₆ from the Materials Project. Where the energy is below zero, the defect would form until it had moved the Fermi level.", "At a charge of +2 the defect can capture an electron from the conduction-band bottom, which frees 3.23 eV. Its luminescence isn't settled, since its levels aren't, so these numbers are only for information. The atoms then move, by 4.4 amu^½ Å in mass-weighted distance, and give 1.44 eV to phonons, so the emission peaks at 1.80 eV. Of that relaxation, 0.51 eV is the correction for the cell's size, mostly for the ions' polarisation beyond it. The motion and its forces are only those within the cell. By the forces that set off that motion, the phonons' mean energy is 67 meV, and so the Huang–Rhys factor is 21. That makes the band 0.73 eV wide at half its height in the cold, and 0.79 eV at 300 K. The two states' parabolas cross 0.56 eV up, which is the classical barrier to capture without light. Any error in HSE06's gap passes into these energies.", "These further numbers aren't settled. A state at a charge of 0 isn't counted, since the whole cell rearranged. If it is counted, then by r²SCAN's own states, at +3, +2, +1, 0 and −1, the metastable (+1/0) lies 1.52 eV below the conduction-band bottom, and the uncounted state at a charge of 0 misses being stable by 0.73 eV.", "The remaining notes are on the crystal's structure and ground state.", "The ground state's band edges weren't searched for again with spin–orbit coupling, so its gap with that may be too wide."], "on_the_method": {"known_error": "This sort of defect wasn't checked systematically, but donors' levels deeper than 0.1 eV were 0.4 eV from measured ones on average, and anion vacancies' 0.6 eV; formation energies were 0.5 eV off for Schottky and Frenkel pairs, nearly all in halides, and a like calculation of neutral oxygen vacancies was 0.8 eV off."}}, "run_times": {"this_property": ["Our DFT code, r²SCAN single point (80 atoms, 12 k-points): 10 s on 16 vCPUs (AMD EPYC).", "Our DFT code, HSE06 single point with band energies (80 atoms, 4 k-points, bands at 2 k-points): 5.6 min on 32 vCPUs (Intel Xeon).", "Our DFT code, r²SCAN single point with band energies (80 atoms, 24 k-points, bands at 4 k-points): 55 s on 16 vCPUs (Intel Xeon).", "Our DFT code, r²SCAN DFPT Γ-point phonons, permittivity and Born charges with their ground state (80 atoms, 12 k-points, further k-points of its own for the field's response): 4.3 min on 16 vCPUs (AMD EPYC).", "pydefect, finite-size charge corrections, 17 runs: 2 to 4 s each on 4 vCPUs (AMD EPYC), summing to 46 s.", "Its runs, timed or not, include those on the perfect crystal, and any on an element, but not those behind its hull of competing phases."]}}